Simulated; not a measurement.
{"formula": "K3Ce2PaS6", "space_group": "C2/m", "property": "band gap", "method": {"name": "HSE06, without phonons or spin–orbit coupling", "program": "dft", "known_error": "In our tests HSE06 left no gap in two magnets that are measured to have one of about 1 eV or more."}, "notes": ["The calculation keeps the crystal's symmetry, so it could miss a gap that needs orbitals or charges to order, or atoms to pair.", "The remaining notes are on the crystal's structure and ground state.", "Few compounds of Pa have been made, so a missing competing phase is likelier than usual.", "r²SCAN leaves the 4f electron of trivalent Ce at the Fermi level, which can make an insulator a metal. A partly filled 4f shell has several states in r²SCAN, and a calculation can end in one that is up to 0.1 eV per atom above the lowest.", "A partly filled 5f shell has several states in r²SCAN, and a calculation can end in one that is up to 0.1 eV per atom above the lowest, with another gap and another ranking of the magnetic orders.", "r²SCAN puts the filled 5f levels of protactinium too high and the empty ones too low, which can close a gap, and then makes its magnetic order unreliable.", "r²SCAN+rVV10 can give a metal moments that are too large, or that the real one lacks, and can choose the wrong order."], "caution": "Some of these results are doubtful; see the notes after them.", "structure": {"cell": {"a": 7.225, "b": 12.507, "c": 7.669, "beta": 108.35}, "sites": [["K", "2a", 0, 0, 0], ["K", "4g", 0, 0.3314, 0], ["Ce", "4h", 0, 0.1675, 0.5], ["Pa", "2d", 0, 0.5, 0.5], ["S", "4i", 0.2465, 0, 0.7104], ["S", "8j", 0.2323, 0.3391, 0.7117]], "relaxed_in": "r²SCAN+rVV10", "starting_structure": "a calculated one from the Alexandria database"}, "values": {"band_gap_eV": 0.0}, "ground_state": {"method": "r²SCAN+rVV10", "program": "dft", "energy_above_hull_meV_per_atom": 34, "band_gap_eV": 0.0, "band_gap_with_spin_orbit_eV": 0.0, "magnetic_order": "ferromagnetic"}, "notes_on_the_results": {"notes": ["It isn't counted as a half-metal in HSE06: the minority spin has a gap of 3.67 eV, but the Fermi level lies at or beyond its upper edge.", "HSE06's state is the lower of two that were found with the d or f orbitals filled differently, by 6 meV per atom.", "The remaining notes are on the crystal's structure and ground state.", "The ground state's moments on protactinium are the spins alone, without the orbital moments that spin–orbit coupling brings. The real moments on protactinium, and their order, may be quite different, or they may vanish.", "Spin–orbit coupling takes the ground state's density of states at the Fermi level from 0.54 to 0.76 per eV per atom. So large a change may come from a sharp peak, and is then unreliable."]}, "run_times": {"this_property": ["HSE06 single point with band energies, 2 runs (12 atoms, 45 k-points, bands at 14 k-points, spin-polarised): 14 to 71 min each on 16 vCPUs (Intel Xeon).", "PBEsol+U single point, 3 runs (12 atoms, 8 k-points, spin-polarised): 16 to 81 s each on 4 vCPUs (Intel Xeon), summing to 2.2 min.", "PBEsol+U search for the lowest filling of the orbitals (12 atoms, 8 k-points, spin-polarised, light settings): 69 s on 4 vCPUs (Intel Xeon).", "Together these used 23 vCPU-hours."]}}